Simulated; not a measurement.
{"formula": "Pd3Au2Al2", "space_group": "C2/m", "property": "optical response and colour of a metal", "method": {"name": "r²SCAN", "program": "dft", "known_error": "In our tests on 21 metals, its reflectance near 633 nm missed the measured one by 4 percentage points in the median, but by 19 to 28 in copper, TiN and AuAl₂, and in an earlier test by 38 in VN."}, "notes": ["The spectrum is that of independent particles, without local fields or spin–orbit coupling. The free electrons' damping isn't calculated, but taken as 0.1 eV. The transitions between bands are smeared by 0.1 eV, and their lifetimes, which would smooth peaks and dips, are left out.", "A reflectance is a flat surface's at normal incidence, and the colour is that of its mirror reflection in daylight. They and ε are means over polarisations. The film is free-standing and has that mean ε, and the sunlight is AM1.5G. The sphere is far smaller than the wavelength, and a value for a range is a mean over photon energy.", "r²SCAN puts the filled d bands of Au too high, so any transitions from them begin too low, in a true metal by some tenths of an eV.", "The lowest plasmon is taken as the first energy at which ε₁ rises through zero with an ε₂ under 2, or under 5 if that zero is sharp."], "structure": {"cell": {"a": 8.822, "b": 3.854, "c": 6.603, "beta": 104.42}, "sites": [["Pd", "2a", 0, 0, 0], ["Pd", "4i", 0.1317, 0, 0.4308], ["Au", "4i", 0.3866, 0, 0.2376], ["Al", "4i", 0.3191, 0, 0.8028]], "relaxed_in": "r²SCAN", "starting_structure": "a calculated one from the Alexandria database"}, "values": {"unscreened_plasma_energy_of_free_electrons_eV": 6.27, "least_unscreened_plasma_energy_over_polarisations_eV": 5.33, "polarisation_of_plasmon_and_onset": "in the direction in which the crystal conducts best", "lowest_plasmon_eV": null, "interband_onset_eV": null, "reflectance_percent": {"450 nm": 48, "550 nm": 55, "633 nm": 62, "650 nm": 63}, "permittivity_at_633_nm": {"ε1": -7.9, "ε2": 13}, "interband_ε2": {"0.5 eV": 64, "0.75 eV": 36, "1 eV": 24, "1.25 eV": 19, "1.5 eV": 15, "2 eV": 12, "3 eV": 9.6, "5 eV": 6.4}, "plasmonic_quality_−ε1/ε2_at_633_nm": 0.59, "colour_CIELAB": {"L*": 79, "a*": 3, "b*": 8, "C*": 8}, "sunlight_absorbed_by_an_opaque_piece_percent": 34, "daylight_through_a_10_nm_film_percent": 34, "width_of_hyperbolic_range_eV": 0.0, "absorption_of_a_small_sphere_in_water_um2_per_um3": {"400 to 700 nm": 23, "700 to 1350 nm": 4.9}, "mean_interband_ε2_from_800_to_2500_nm": 29}, "ground_state": {"method": "r²SCAN", "program": "dft", "energy_above_hull_meV_per_atom": 77, "magnetic_order": "none"}, "notes_on_the_results": {"notes": ["The free electrons' plasma energy is 6.27 eV (6.7 nearly perpendicular to the bc plane, 6.7 along b and 5.3 at 7° from c). The plasmon is given for light polarised in the direction in which the crystal conducts best. That polarisation's ε₁ first rises through zero at 4.05 eV, but with an ε₂ of 7.0 that is too damped to count as a plasmon. That polarisation has no plasmon up to 24 eV.", "For light polarised in the direction in which the crystal conducts best, the ε₂ of the transitions between bands is already over 1 at 0.3 eV, the lowest energy that is looked at, so no onset is given.", "The absorption of a small sphere of it in water has no strong, clear peak between 0.5 and 5 eV, but rises to 70 μm² per μm³ by 5 eV. The sphere's plasmon needs ε₁ near −3.5 and a small ε₂.", "From 5.65 eV to 7.48 eV, ε₁ is negative for one polarisation and positive for another, and that is the widest of several such stretches. But to count as hyperbolic it has to be larger in size than ε₂ in both, and no such range is 0.05 eV wide. Within that stretch it comes nearest at 5.93 eV, where ε is −0.36 + 5.0i at 26° from c and 0.36 + 5.0i at 11° from a."]}, "run_times": {"this_property": ["r²SCAN single point with independent-particle optics (7 atoms, 576 k-points, 288-point k-mesh for the optics, 100 bands, k·p interpolation between the k-points): 1.8 min on 4 vCPUs (AMD EPYC)."]}}